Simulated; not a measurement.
{"formula": "Hg2AsCl2", "space_group": "C2/m", "property": "electronic permittivity and Born charges", "method": {"name": "HSE06 perturbation theory, with the ions held, on the structure from r²SCAN+rVV10", "program": "dft", "known_error": "In our tests of HSE06 on 19 crystals without moments, the electronic permittivity was typically 2% from the measured one, and at worst 35% too low."}, "notes": ["The indices and the reflectance, at normal incidence, hold well below the gap and above the vibrations, and the polarisability is by Clausius and Mossotti's relation. A single permittivity is a mean over directions, and the single index and the reflectance follow from the mean electronic permittivity. The principal indices are listed lowest first, and the birefringence is their spread.", "Tensors have x along a and y in the plane of a and b, and a Born tensor is that of the atom at its site's listed position, with a row for each direction of the field. An element's sites are numbered in the structure's order.", "The structure's stability wasn't tested in HSE06.", "The values leave out spin–orbit coupling.", "The remaining notes are on the crystal's structure and ground state.", "The gap in r²SCAN+rVV10 is typically 20 to 30% too narrow, by our tests."], "caution": "Some of these results are doubtful; see the notes after them.", "structure": {"cell": {"a": 14.029, "b": 8.231, "c": 8.862, "beta": 97.2}, "sites": [["Hg", "4i", 0.2185, 0, 0.4793], ["Hg", "4i", 0.2775, 0, 0.9583], ["Hg", "8j", 0.0183, 0.247, 0.7561], ["As", "4i", 0.0423, 0, 0.3898], ["As", "4i", 0.4442, 0, 0.0919], ["Cl", "4i", 0.1103, 0, 0.0148], ["Cl", "4i", 0.3913, 0, 0.5198], ["Cl", "8j", 0.2313, 0.2247, 0.7389]], "relaxed_in": "r²SCAN+rVV10", "starting_structure": "a measured one from the Crystallography Open Database"}, "values": {"electronic_permittivity": 6.06, "refractive_index": 2.46, "principal_refractive_indices": [2.343, 2.505, 2.533], "birefringence": 0.19, "reflectance_below_the_gap": 0.178, "electronic_polarisability_Å3_per_formula_unit": 19.0, "electronic_permittivity_tensor": [[6.07, 0, 0.45], [0, 6.27, 0], [0.45, 0, 5.83]], "born_charges_e": [{"site": "Hg1", "mean": 2.17, "tensor": [[2.72, 0, 0.18], [0, 1.64, 0], [0.17, 0, 2.17]]}, {"site": "Hg2", "mean": 2.26, "tensor": [[2.71, 0, 0.51], [0, 1.73, 0], [0.36, 0, 2.35]]}, {"site": "Hg3", "mean": 1.55, "tensor": [[1.31, 0.07, 0.21], [0.17, 2.12, 0.67], [0.24, 0.64, 1.23]]}, {"site": "As1", "mean": -0.23, "tensor": [[-0.1, 0, -0.39], [0, -0.77, 0], [-0.49, 0, 0.18]]}, {"site": "As2", "mean": -0.28, "tensor": [[0.05, 0, -0.28], [0, -0.8, 0], [-0.49, 0, -0.07]]}, {"site": "Cl1", "mean": -1.73, "tensor": [[-2.31, 0, 0.11], [0, -1.22, 0], [0.25, 0, -1.65]]}, {"site": "Cl2", "mean": -1.54, "tensor": [[-2.17, 0, -0.38], [0, -1.14, 0], [-0.28, 0, -1.3]]}, {"site": "Cl3", "mean": -1.88, "tensor": [[-1.76, 0.03, -0.08], [0.19, -1.83, 0.23], [-0.01, 0.21, -2.06]]}]}, "ground_state": {"method": "r²SCAN+rVV10", "program": "dft", "energy_above_hull_meV_per_atom": 0, "magnetic_order": "none"}, "notes_on_the_results": {"notes": ["Those differ slightly, which adds to the error of any difference between the runs, and can by itself fail a check.", "The field's k-mesh was a little too coarse. So HSE06's response is corrected by two thirds of the change that r²SCAN shows from that mesh to a converged one, since HSE06's electronic permittivity changed by about that share in our tests. Uncorrected, the mean electronic permittivity is 5.95."]}, "run_times": {"this_property": ["HSE06 single point (20 atoms, 15 k-points): 39 s on 16 vCPUs (Intel Xeon).", "HSE06 DFPT permittivity and Born charges with their ground state (20 atoms, 15 k-points): 27 min on 32 vCPUs (Intel Xeon).", "r²SCAN DFPT permittivity and Born charges with their ground state (20 atoms, 15 k-points): 3.0 min on 16 vCPUs (Intel Xeon).", "r²SCAN DFPT permittivity and Born charges with their ground state (20 atoms, 36 k-points, further k-points of its own for the field's response): 2.8 min on 16 vCPUs (Intel Xeon).", "Together these used 16 vCPU-hours."]}}